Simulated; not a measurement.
{"formula": "ScZr2N3", "space_group": "P-3m1", "property": "surface energy and work function", "of": {"face": "(0 0 0 1)", "terminations": ["Sc, with N at 1.30 Å beneath it as cut", "N, with Zr at 1.32 Å, N at 2.65 Å and Zr at 3.97 Å beneath it as cut"]}, "method": {"name": "r²SCAN on a slab", "program": "dft", "known_error": "In our r²SCAN tests, work functions were 0.2 eV too low on average and up to 0.7 (37 faces of 16 crystals), and five elements' mean surface energies within 21% of measurement; compounds' are untested."}, "notes": ["The surface stress is rough: in our test on one face of a metal, it went from 0.8 to 1.9 N/m with the mesh and the thickness.", "The cut breaks 33.4 Sc–N (2.27 Å) and 33.4 Sc–Zr (3.22 Å) bonds per nm², for the two new faces together.", "The slab's two sides differ, so its energy and stress are their means, and any pair of numbers is in the order of the terminations.", "The slab is bare and stoichiometric. A learned potential (PET-OMat) chose its cut and starting positions, from which r²SCAN relaxed it, with its middle held. A reconstruction may have been missed, and no other thickness was tried."], "values": {"mean_surface_energy_J_per_m2": 3.03, "work_function_eV": [4.41, 6.1], "mean_tensile_surface_stress_averaged_over_directions_N_per_m": -4.1, "outer_atoms_move_out_from_slab_middle_A": [{"Sc": -0.09}, {"N": -0.32}]}, "structure": {"cell": {"a": 3.22, "c": 7.901}, "sites": [["Sc", "1a", 0, 0, 0], ["Zr", "2d", "1/3", "2/3", 0.3326], ["N", "1b", 0, 0, 0.5], ["N", "2d", "1/3", "2/3", 0.8352]], "relaxed_in": "r²SCAN", "starting_structure": "a calculated one from the Open Quantum Materials Database", "slab": {"atoms": 12, "thickness_A": 15.8, "surface_cell": {"a": 3.22, "b": 3.22, "gamma": 120.0}}}, "ground_state": {"method": "r²SCAN", "program": "dft", "energy_above_hull_meV_per_atom": 12, "magnetic_order": "none"}, "notes_on_the_results": {"notes": ["Another cut of this face gives 2.84 J/m².", "The remaining notes are on the crystal's structure and ground state.", "Another structure of this formula, one from Alexandria in space group Immm, lies 10 meV per atom below the crystal."]}, "run_times": {"this_property": ["The learned potential PET-OMat, first guess at the structure, which DFT may not use (6 atoms): 9 s on 4 vCPUs (Intel Xeon).", "The learned potential PET-OMat, screening and relaxations of candidate slabs, 3 runs (at most 112 atoms): from 30 s (1 face) to 2.1 min (14 faces) on 16 vCPUs, summing to 3.3 min.", "r²SCAN relaxation in a fixed cell, 6 runs (cell with vacuum): from 10 s (12 atoms, 144 k-points, 6 steps) to 3.2 min (30 atoms, 60 k-points, 7 steps) on 16 vCPUs, summing to 6.4 min.", "r²SCAN single point, 7 runs: from 24 s (30 atoms, 102 k-points, cell with vacuum) to 2.1 min (30 atoms, 119 k-points, cell with vacuum) on 16 vCPUs, summing to 6.4 min.", "r²SCAN single point, 4 runs: from 18 s (6 atoms, 2,601 k-points) to 1.7 min (6 atoms, 2,975 k-points) on 4 vCPUs (Intel Xeon), summing to 4.2 min.", "Together these used 4.6 vCPU-hours.", "These runs were for 6 cuts of its faces together."]}}